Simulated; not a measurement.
{"formula": "GaTaO4", "space_group": "I4_1md", "property": "effective masses", "method": {"name": "r²SCAN without spin–orbit coupling or phonons, as the bare bands' conductivity masses, averaged over each edge's carriers at 300 K", "program": "The DFT code and BoltzTraP2 26.3.1", "known_error": "In our tests against HSE06 with spin–orbit coupling, r²SCAN's mean masses were 8% off for the electrons of 12 semiconductors and 13% off for the holes of nine, which were mostly too light."}, "notes": ["A carrier's mass is the harmonic mean over directions.", "The distance to the next band is the least at one k-point, among the states within 0.1 eV of the edge.", "The remaining notes are on the crystal's structure and ground state.", "The gap in r²SCAN is typically 20 to 30% too narrow, by our tests."], "caution": "The crystal's structure or ground state is in some doubt; see the notes after the results.", "values": {"electron_mass_mₑ": 0.94, "electron_masses_by_direction_mₑ": {"in the ab plane": 1.5, "along c": 0.54}, "electron_density_of_states_mass_mₑ": 1.0, "effective_density_of_conduction_states_at_300_K_per_cm3": 2.7e+19, "conduction_bottom_at": "Γ", "distance_to_the_next_conduction_band_eV": 0.89, "hole_mass_mₑ": 1.9, "hole_masses_by_direction_mₑ": {"in the ab plane": 1.8, "along c": 2.3}, "hole_density_of_states_mass_mₑ": 1.9, "effective_density_of_valence_states_at_300_K_per_cm3": 6.7e+19, "valence_top_at": "Γ", "distance_to_the_next_valence_band_eV": 0.56}, "structure": {"cell": {"a": 6.56, "c": 6.051}, "sites": [["Ga", "4a", 0, 0, 0], ["Ta", "4a", 0, 0, 0.49], ["O", "8b", 0, 0.1956, 0.7513], ["O", "8b", 0, 0.2006, 0.2571]], "relaxed_in": "r²SCAN", "starting_structure": "a calculated one from the Alexandria database"}, "ground_state": {"method": "r²SCAN", "program": "dft", "energy_above_hull_meV_per_atom": 40, "magnetic_order": "none"}, "notes_on_the_results": {"notes": ["The remaining notes are on the crystal's structure and ground state.", "The crystal lies 40 meV per atom above another structure of this formula, one built by analogy with a form of InTaO₄, in space group P2/c."]}, "run_times": {"this_property": ["r²SCAN single point with band energies, 3 runs (12 atoms, 4×4×4 k-mesh): from 10 s (bands at 66 k-points) to 17 s (bands at 97 k-points) on 4 vCPUs (AMD EPYC), summing to 38 s.", "r²SCAN single point with band energies, 2 runs (12 atoms, 4×4×4 k-mesh, bands at 320 k-points): 10 to 12 s each on 16 vCPUs (AMD EPYC).", "BoltzTraP2, band interpolation and Boltzmann transport (12 atoms, 2 bands, 198 irreducible k-points): 4 s on 4 vCPUs (AMD EPYC).", "Together these used 8.7 vCPU-minutes."]}}